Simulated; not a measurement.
{"formula": "Nb3Ru4In", "space_group": "R-3m", "property": "magnetic moments under pressure", "method": {"name": "r²SCAN, from cells of slightly less and more volume with the shape and atoms relaxed, at 0 K", "program": "dft", "known_error": "In our tests of r²SCAN on three strongly magnetic metals, the net moment's fall with pressure was within 12% of the measured one in two of them, but three times too small in YFe₂, and in 29 crystals whose d ln m/d ln V was 1 or more, another meta-GGA found no magnetic order in half, and typically differed by a factor of two in the rest."}, "caution": "Some of these results are doubtful; see the notes after them.", "structure": {"cell": {"a": 4.477, "c": 22.004}, "sites": [["Nb", "3a", 0, 0, 0], ["Nb", "6c", 0, 0, 0.2487], ["Ru", "6c", 0, 0, 0.1207], ["Ru", "6c", 0, 0, 0.3713], ["In", "3b", 0, 0, 0.5]], "relaxed_in": "r²SCAN", "starting_structure": "a calculated one from the Alexandria database"}, "values": {"log_moment_slope_with_log_volume": 10.5, "hydrostatic_bulk_modulus_GPa": 213}, "ground_state": {"method": "r²SCAN", "program": "dft", "energy_above_hull_meV_per_atom": 40, "magnetic_order": "ferromagnetic", "kind_of_order_is_decided_in_this_method": false}, "notes_on_the_results": {"notes": ["With 2% less and more volume (steps of 0.02 in ln V), and the shape and atoms relaxed, in the same magnetic order, the pressure changes by +4.56 and −3.97 GPa, which is a bulk modulus of 213 GPa. Each 1% of volume changes a by 0.34% and c by 0.32%.", "The integral of the spin density's size, which is 0.15 μB per atom, changes by −17.46% when squeezed and by +24.56% when stretched, so d ln m/d ln V is 10.51. The net moment changes by −0.173 and +0.265 μB per formula unit.", "Its elastic constants didn't settle whether the structure is mechanically stable, and these results are for it with its symmetry kept.", "The remaining notes are on the crystal's structure and ground state.", "The magnetic order is undecided, since the lowest states are too close to rank with confidence. DFT often gives a metal weak moments that the real one lacks, so this one's may not be real."]}, "run_times": {"this_property": ["r²SCAN relaxation in a fixed cell, 5 runs (8 atoms, 864 k-points, spin-polarised): from 27 s (4 steps) to 43 s (3 steps) on 16 vCPUs, summing to 2.6 min."]}}